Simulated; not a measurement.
{"fragment": "Ta(CH3NCH2)", "formula": "TaC2H5N", "face": "Al₃Ta(110)", "about": "Part of a network of reactions for the thermal atomic layer deposition of Al3Ta on itself. The slab was cut from the crystal at rev-vdW-DF2's lattice (a = 3.846, c = 8.550 Å), and is 8.1 Å thick, with its lowest 57% of atoms held and Al outermost. In rev-vdW-DF2 it had the lowest surface energy of 23 endings of 9 low-index faces that aren't polar, each in its smallest cell, at chemical potentials midway between those of the film's equilibria with its two neighbouring solids. In rev-vdW-DF2's tests of this slab with Cl, CO and an adatom, a finer k-mesh than the energies' moved an energy of adsorption by up to 0.01 eV (0.7%), a wider cell (where the site was the same) by 0.01 eV (0.6%), and more held layers by 0.04 eV (2.3%), where the percentages are of those energies' mean size.", "method": "Plane-wave PAW DFT. rev-vdW-DF2 made the structures and vibrations, from starts that learned potentials proposed, and r²SCAN+rVV10, optB88-vdW and RPBE are single points on those structures. optB88-vdW is close kin to rev-vdW-DF2, so their agreement shows little, and RPBE has no dispersion, so it binds large fragments too weakly. A star marks what is adsorbed. Each fragment is alone in its cell on a clean face, where a film that grows is crowded and rough. Energies are electronic, with no zero-point energy unless they say so. The slab is Al66Ta18, with its lowest 48 atoms held, in a cell of 1.40 nm² by 27.5 Å, with a dipole correction. Its k-mesh is 2×2 shifted for structures and 3×3 for energies, which are extrapolated from a Gaussian smearing of 0.2 eV. Each energy had a search for lower electronic states. rev-vdW-DF2's also tested for a magnet, and the other methods have spin only where it found one. Free molecules and solids were relaxed in rev-vdW-DF2 too, in cells and meshes of their own, and each method has one cutoff for them and the slab. Atoms count as bonded within 1.22 times the sum of their covalent radii plus 0.1 Å, and hollows of different stacking aren't told apart. Wavenumbers are with the slab held still, so by the reduced mass the stretch of a bond to one of its atoms is too low, by up to about half where that atom is much the lighter.", "search": "The learned potential PET-MAD relaxed 112 starts, which were made by docking it at random sites. It then tried 64 changes to the lowest. Another learned potential relaxed 144 more starts. DFT relaxed 4 of the proposed structures.", "known_errors": ["Against 9 binding energies of H, O and small molecules on Ru, Rh and Ir, derived from measurements, the mean absolute error was 0.33 eV (29% of the mean size) in rev-vdW-DF2, 0.49 (43%) in r²SCAN+rVV10, 0.33 (29%) in optB88-vdW and 0.29 (25%) in RPBE. In rev-vdW-DF2, all of them were too strong. RPBE's error is mostly that of NH₃ and two alkanes, which it binds too weakly or not at all. In rev-vdW-DF2, 7 differences between them of over 0.2 eV (0.61 on average) were 25% off, and 100% had the right sign. So rev-vdW-DF2 missed our pass mark (0.2 eV and 25%, with differences under 50% off and 85% right in sign). Trends between faces are barely tested. No measured case had a halogen, a precursor or a large ligand, or was on Mo or a compound.", "In all 26 whole reactions that were checked against tabulated enthalpies (of metal halides, carbonyls and RuO₄), all four methods put the way from the gaseous precursor to the film too far uphill, by a mean 1.6 to 1.9 eV a molecule (47% to 57% of the mean size). Their spread doesn't show this error, and how it's shared among the steps is unknown.", "A random 75 early fragments were searched again, about three times as hard and from another seed. In rev-vdW-DF2 that found a state over 0.1 eV lower (3% of a mean formation energy) in 6 of them, by at most 0.8 eV. The larger ones among them had had about 50 to 65 starts on PET-MAD, where later ones have 112."], "formation_energy_eV": {"reaction": "Ta(solid) + 2 CH4(g) + NH3(g) → Ta(CH3NCH2)* + 3 H2(g)", "rev-vdW-DF2": 2.63, "r²SCAN+rVV10": 2.99, "optB88-vdW": 2.53, "RPBE": 3.5, "range": "0.97 eV, 33% of their mean size (0.46 eV without RPBE)", "signs": "agree"}, "in_rev-vdW-DF2": {"bonded": "Ta to 5 Al and 1 Ta; C to 1 Al; N to 1 Al", "bonds_to_the_slab_Å": {"Ta1–Ta(s)": [2.54], "Ta1–Al(s)": [2.65, 2.72, 2.9, 2.97, 3.03], "C2–Al(s)": [2.25], "N5–Al(s)": [1.98]}, "own_bonds_Å": {"Ta1–C2": 2.31, "C2–H3": 1.11, "C2–H4": 1.11, "Ta1–N5": 2.17, "C2–N5": 1.46, "N5–C6": 1.47, "C6–H7": 1.1, "C6–H8": 1.1, "C6–H9": 1.1}, "bader_charge_e": -1.16, "bader_charges_e": {"Ta1": 0.16, "C2": -0.33, "H3": 0.01, "H4": 0.02, "N5": -1.36, "C6": 0.33, "H7": 0.01, "H8": -0.0, "H9": 0.01}, "work_function_eV": {"clean": 4.01, "with_it": 3.7}, "d_band_centre_of_the_bonded_atoms_when_clean_eV": 0.47, "largest_move_of_a_slab_atom_Å": 0.38, "poses_and_their_eV_above_it_on_the_structures_mesh": [["Ta to 5 Al and 1 Ta; C to 1 Al; N to 1 Al", 0.0], ["Ta to 5 Al and 1 Ta; N to 1 Al", 0.04], ["Ta to 5 Al and 1 Ta; C to 1 Al", 0.3], ["Ta to 5 Al; C to 1 Al", 0.47]], "structure_Å": "Ta1 0.00 0.00 1.12; C2 0.02 -2.08 2.13; H3 -0.46 -1.82 3.09; H4 -0.01 -3.19 2.04; N5 1.34 -1.50 1.94; C6 2.24 -1.42 3.10; H7 3.11 -0.80 2.84; H8 1.73 -0.95 3.96; H9 2.58 -2.42 3.41; Ta(s) 0.51 -0.02 -1.37; Al(s) -2.21 0.08 -0.95; Al(s) 1.92 -2.03 0.13; Al(s) -0.97 2.39 0.28; Al(s) -1.00 -2.24 0.13; Al(s) 1.76 2.09 0.17"}, "run_times": ["a search for a fragment's poses with the learned potential PET-MAD (93 atoms): 584 s on 16 vCPUs (AMD EPYC).", "relaxations with a learned potential, and not DFT (93 atoms): 13 s on one shared H100.", "rev-vdW-DF2 relaxation of a slab, 5 runs (84 to 93 atoms): 35 to 252 s each on 16 vCPUs (AMD EPYC).", "rev-vdW-DF2 single point on a slab, with a search for lower electronic states, 4 runs (84 to 93 atoms): 17 to 809 s each on 16 vCPUs (AMD EPYC, Intel Xeon).", "r²SCAN+rVV10 single point on a slab, with a search for lower electronic states, 2 runs (84 to 93 atoms): 101 to 341 s each on 16 vCPUs (AMD EPYC, Intel Xeon).", "optB88-vdW single point on a slab, with a search for lower electronic states, 2 runs (84 to 93 atoms): 38 to 70 s each on 16 vCPUs (AMD EPYC).", "RPBE single point on a slab, with a search for lower electronic states, 2 runs (84 to 93 atoms): 43 to 184 s each on 16 vCPUs (AMD EPYC, Intel Xeon).", "rev-vdW-DF2 force constants of an adsorbate by finite differences in the DFT code, 2 runs (93 atoms): 1,815 to 1,981 s each on 16 vCPUs (Intel Xeon)."]}